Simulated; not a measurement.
{"formula": "MgTi8O16", "space_group": "P1", "property": "electronic permittivity and Born charges", "method": {"name": "HSE06 perturbation theory, with the ions held, on the structure from r²SCAN+U (U = 1.4 eV on Ti), in its magnetic order", "program": "dft", "known_error": "In our tests of HSE06 on 15 magnetic insulators, beside four in which it gave no value or didn't finish, the electronic permittivity was typically 6% from the measured one, and no crystal's mean error was much over 10%, except in two compounds of Eu, whose values were 20 and 51% too high."}, "notes": ["The indices and the reflectance, at normal incidence, hold well below the gap and above the vibrations, and the polarisability is by Clausius and Mossotti's relation. A single permittivity is a mean over directions, and the single index and the reflectance follow from the mean electronic permittivity. The principal indices are listed lowest first, and the birefringence is their spread.", "Tensors have x along a and y in the plane of a and b, and a Born tensor is that of the atom at its site's listed position, with a row for each direction of the field. An element's sites are numbered in the structure's order.", "The structure's stability wasn't tested in HSE06.", "The remaining notes are on the crystal's structure and ground state.", "r²SCAN+U can choose the wrong magnetic order, or give one to a crystal that really has none.", "A U can give moments to a compound with one d electron that really has none, as it does the metal SrVO₃, and VO₂, whose ions really pair.", "With a U, an order of the d orbitals can distort a crystal far more than it really does."], "caution": "Some of these results are doubtful; see the notes after them.", "structure": {"cell": {"a": 5.301, "b": 5.577, "c": 9.343, "alpha": 88.4, "beta": 87.05, "gamma": 89.23}, "sites": [["Mg", "1a", 0, 0, 0], ["Ti", "1a", 0.1116, 0.5708, 0.8525], ["Ti", "1a", 0.1305, 0.0995, 0.6207], ["Ti", "1a", 0.3727, 0.6053, 0.3772], ["Ti", "1a", 0.4161, 0.1143, 0.1404], ["Ti", "1a", 0.5861, 0.8914, 0.8542], ["Ti", "1a", 0.6309, 0.3956, 0.6218], ["Ti", "1a", 0.8732, 0.9076, 0.3763], ["Ti", "1a", 0.8865, 0.4327, 0.1435], ["O", "1a", 0.0388, 0.1024, 0.2146], ["O", "1a", 0.0505, 0.6103, 0.2676], ["O", "1a", 0.1642, 0.3379, 0.0019], ["O", "1a", 0.1714, 0.8462, 0.4812], ["O", "1a", 0.3182, 0.3591, 0.5041], ["O", "1a", 0.3301, 0.8578, 0.9998], ["O", "1a", 0.4471, 0.6166, 0.7724], ["O", "1a", 0.4521, 0.1107, 0.7311], ["O", "1a", 0.5484, 0.3977, 0.2266], ["O", "1a", 0.5539, 0.9003, 0.266], ["O", "1a", 0.6719, 0.6559, 0.4816], ["O", "1a", 0.6765, 0.1565, 0.002], ["O", "1a", 0.8195, 0.1445, 0.504], ["O", "1a", 0.8353, 0.666, 0.9997], ["O", "1a", 0.9559, 0.3877, 0.7297], ["O", "1a", 0.9572, 0.8925, 0.787]], "relaxed_in": "r²SCAN+U (U = 1.4 eV on Ti)", "starting_structure": "a calculated one from the Materials Project"}, "values": {"electronic_permittivity": 5.6, "refractive_index": 2.37, "principal_refractive_indices": [2.261, 2.392, 2.442], "birefringence": 0.181, "reflectance_below_the_gap": 0.165, "electronic_polarisability_Å3_per_formula_unit": 39.8, "electronic_permittivity_tensor": [[5.24, 0.13, 0.23], [0.13, 5.71, -0.14], [0.23, -0.14, 5.85]], "born_charges_e": [{"site": "Mg", "mean": 2.06, "tensor": [[2.07, -0.29, 0.23], [0.38, 2.11, 0.2], [-0.31, 0.25, 2.0]]}, {"site": "Ti1", "mean": 5.15, "tensor": [[4.86, 0.45, 0.41], [1.1, 4.96, -0.15], [0.14, -0.29, 5.63]]}, {"site": "Ti2", "mean": 3.56, "tensor": [[3.49, 0.31, 0.07], [0.02, 3.41, 0.21], [0.23, 0.26, 3.77]]}, {"site": "Ti3", "mean": 5.44, "tensor": [[5.76, -0.88, -0.16], [-0.13, 5.9, 0.31], [0.42, -0.11, 4.67]]}, {"site": "Ti4", "mean": 5.41, "tensor": [[5.16, -0.09, 0.54], [-0.4, 5.06, -0.23], [0.29, 0, 6.02]]}, {"site": "Ti5", "mean": 5.39, "tensor": [[5.05, 0.15, 0.46], [-0.54, 5.33, -0.11], [0.13, -0.18, 5.77]]}, {"site": "Ti6", "mean": 3.63, "tensor": [[3.32, -0.32, -0.06], [0.09, 3.8, -0.27], [0.03, -0.23, 3.77]]}, {"site": "Ti7", "mean": 5.27, "tensor": [[5.31, 0.93, -0.04], [0.06, 5.52, -0.45], [0.39, 0.03, 4.99]]}, {"site": "Ti8", "mean": 5.2, "tensor": [[4.94, 0.55, 0.45], [0.9, 4.74, -0.15], [0.14, -0.5, 5.91]]}, {"site": "O1", "mean": -2.67, "tensor": [[-2.78, 0.06, 0.51], [0.1, -2.37, 0.82], [0.97, 1.2, -2.86]]}, {"site": "O2", "mean": -2.89, "tensor": [[-2.96, -0.46, -1.28], [-0.3, -2.61, -1.24], [-1.61, -1.56, -3.1]]}, {"site": "O3", "mean": -2.6, "tensor": [[-1.98, 0.67, -0.13], [0.51, -2.34, 1.0], [0.14, 1.29, -3.5]]}, {"site": "O4", "mean": -2.56, "tensor": [[-2.87, 1.19, -0.03], [1.55, -2.95, -0.98], [-0.42, -0.57, -1.85]]}, {"site": "O5", "mean": -1.86, "tensor": [[-1.52, -0.64, 0.21], [-0.19, -2.41, 1.3], [0.11, 0.64, -1.66]]}, {"site": "O6", "mean": -2.56, "tensor": [[-2.37, -0.5, 0.13], [-0.41, -2.01, -0.83], [0.63, -1.1, -3.3]]}, {"site": "O7", "mean": -2.69, "tensor": [[-3.08, -0.62, 0.59], [-0.9, -2.94, -0.94], [0.59, -0.85, -2.04]]}, {"site": "O8", "mean": -2.74, "tensor": [[-2.44, 0.24, -0.88], [0.5, -2.86, 1.46], [-1.31, 1.43, -2.92]]}, {"site": "O9", "mean": -2.79, "tensor": [[-3.12, -0.29, 0.79], [-0.74, -2.72, -0.9], [1.01, -1.27, -2.52]]}, {"site": "O10", "mean": -2.93, "tensor": [[-2.73, 0.24, -0.99], [0.2, -2.91, 1.44], [-1.36, 1.74, -3.15]]}, {"site": "O11", "mean": -2.62, "tensor": [[-2.96, -1.09, -0.14], [-1.47, -2.84, 0.91], [-0.27, 0.81, -2.05]]}, {"site": "O12", "mean": -2.46, "tensor": [[-2.42, -0.49, 0.22], [-0.44, -1.95, -0.71], [0.58, -0.91, -3.02]]}, {"site": "O13", "mean": -1.95, "tensor": [[-1.58, 0.7, 0.21], [0.2, -2.51, -1.26], [0.12, -0.75, -1.75]]}, {"site": "O14", "mean": -2.58, "tensor": [[-1.79, 0.6, -0.17], [0.47, -2.42, 1.12], [0.17, 1.32, -3.53]]}, {"site": "O15", "mean": -2.67, "tensor": [[-2.61, -0.65, -1.32], [-0.76, -2.54, -1.33], [-1.44, -1.37, -2.87]]}, {"site": "O16", "mean": -2.54, "tensor": [[-2.8, 0.22, 0.37], [0.21, -2.43, 0.79], [0.65, 0.7, -2.4]]}]}, "ground_state": {"method": "r²SCAN+U", "program": "dft", "energy_above_hull_meV_per_atom": 57, "magnetic_order": "ferromagnetic", "kind_of_order_is_decided_in_this_method": false}, "notes_on_the_results": {"notes": ["Where the gap without exact exchange is narrow or closed, as it is here, HSE06's electronic permittivity can be far off.", "The remaining notes are on the crystal's structure and ground state.", "The crystal's relaxation began in space group P-1 with 25 atoms in the primitive cell, and didn't keep that symmetry.", "The magnetic order is undecided, since the lowest states are too close to rank with confidence."]}, "run_times": {"this_property": ["HSE06 single point (25 atoms, 32 k-points, spin-polarised): 12 min on 16 vCPUs (Intel Xeon).", "HSE06 DFPT permittivity and Born charges with their ground state (25 atoms, 32 k-points, further k-points of its own for the field's response, spin-polarised): 18 min on 32 vCPUs (Intel Xeon).", "Together these used 13 vCPU-hours."]}}